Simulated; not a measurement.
{"material": "amorphous SiO₂/largely crystalline HfO₂ with an oxide layer of 75% Ge and 25% Al", "family": "dipole layers between amorphous silica and largely crystalline hafnia", "design": {"dopant": "Ge", "codopant": "Al", "share": 25}, "added_cations_1e14_per_cm2": {"Al": 1.81, "Ge": 5.44}, "method": "Learned potentials made this structure. NEP89 quenched the two films, and PET-MAD relaxed them, and then, with every mass set to 25 u, melted the middle of the stack at 5000 K, held it at 3200 K for 4.5 ps, cooled it to 1400 K in 9 ps and then to 100 K, and relaxed it. r²SCAN at 500 eV (PAW, Γ point, dipole correction) then relaxed it for up to 12 steps, towards 0.12 eV/Å. Atoms tagged 0 stayed where the potentials put them, and those tagged 2 moved as one body. The undoped stacks' and crystalline oxides' values were calculated beforehand in the DFT code, with the same PAW files. A threshold shift is the vacuum step of a blank, which is the same stack with a layer of HfO₂, less this stack's.", "check_against_measurements": "This method missed its check: for six elements, differences between mean shifts were 0.32 V off, where 0.25 was allowed and predicting no change gives 0.44. That supports a large change's direction, and not its size. The other quantities are unchecked. Measured with Al alone, in other stacks: +40 mV for each 10¹⁴/cm² (Suarez-Segovia et al., IEEE Electron Device Letters), and +0.12 V for 0.56 nm of its oxide (Zheng et al., IEEE Transactions on Electron Devices, 2022). No measured shift was compared for Ge.", "limits": "There is no silicon channel, gate metal or fixed charge, and the layer was put at the interface by hand. The potentials have no explicit long-range electrostatics. PET-MAD's energies favour large dipoles more than r²SCAN's do, so it probably exaggerates differences between layers. The slab's free faces can set its gap. The melt's height is fixed by an assumed volume for each oxide, which the added thickness mostly repeats.", "note": "This is one small glass. Its step scatters from glass to glass by 0.6 to 1.2 V, depending on the layer, so only the mean of many is a prediction. A state's shares are as the DFT code divides it among the atoms, and another division would give other shares.", "zero_of_the_shifts": "The blank only adds HfO₂ to HfO₂, which should shift nothing, yet its vacuum step lies 0.26 ± 0.05 V from that of the stack with no layer, for an unknown cause. So the zero of these shifts is unsure by about that much, and those from the blank were mostly more negative than the measured ones.", "threshold_shift_of_all_cells_V": {"mean": 0.017, "standard_error": 0.077, "cells": 126, "mean_from_the_stack_with_no_layer": 0.277}, "r2SCAN": {"vacuum_step_hafnia_less_silica_eV": 0.766, "slab_gap_eV": 3.064, "highest_filled_state_shares": {"O": 0.95, "Si": 0.0, "Hf": 0.05, "Ge": 0.0, "Al": 0.0}, "lowest_empty_state_shares": {"O": 0.63, "Si": 0.16, "Hf": 0.01, "Ge": 0.18, "Al": 0.02}, "threshold_shift_V": -2.406, "largest_force_left_eV_per_angstrom": 0.387, "dopants": {"Al": {"effective_coordination_number": 3.77, "oxygen_bond_angstrom": 1.761, "share_of_its_oxygens_on_Si": 0.5, "share_of_its_oxygens_on_Hf": 0.38}, "Ge": {"effective_coordination_number": 3.89, "oxygen_bond_angstrom": 1.748, "share_of_its_oxygens_on_Si": 0.52, "share_of_its_oxygens_on_Hf": 0.38}}, "Si_O_Si_bridges": 39, "oxygens_on_one_Si": 18, "O_O_bonds": 0}, "HSE06_on_that_structure": {"vacuum_step_hafnia_less_silica_eV": 0.696, "slab_gap_eV": 4.122}, "structure_from_the_learned_potentials": {"cell_angstrom": [10.5, 10.5, 29.0], "elements": "O O Si O Si O Si O O O O Si O Si O O Si O O O O O O Si O O O O Si O O O Si Si Si O O Si O O Si O Si O O Si Si O O Si O Si Si O Si Si O O O O O O O O O O O Si O O Si Si O O Hf Hf O O O Hf Hf O O O O Hf Hf O Hf O Hf Hf O O O O O O O Hf Hf O O O O O O O O O Hf Hf O O O Hf Hf O O Hf O Hf O O O O Hf O Hf Hf O Hf Hf O O O O O Hf O Hf O O O O O Ge Ge Ge Al Al O O O O Ge O O O Ge O O O O O Ge O", "tags": "00001100111011010101000000110000100001011011001110101111010001100100101011122122111212212221211121221111211112211212122221222111222112221212122111111111111111111111111", "positions_angstrom": [[2.664, 7.051, 7.494], [5.564, 3.476, 7.966], [6.219, 0.589, 6.995], [2.446, 10.055, 8.905], [4.85, 4.264, 11.772], [7.082, 9.897, 10.416], [6.163, 3.412, 6.465], [1.375, 8.033, 5.461], [5.675, 0.058, 12.705], [7.636, 6.892, 10.341], [10.03, 7.182, 12.071], [8.824, 4.387, 7.283], [6.007, 7.972, 12.011], [5.276, 2.362, 16.418], [7.292, 1.156, 8.108], [1.458, 5.798, 10.964], [5.41, 6.345, 5.972], [3.907, 7.1, 9.832], [6.736, 7.254, 5.662], [10.408, 10.411, 9.812], [0.376, 8.959, 7.713], [8.032, 5.595, 7.963], [9.531, 3.603, 8.523], [0.558, 3.048, 8.545], [3.46, 4.846, 8.544], [6.916, 9.828, 6.261], [5.372, 3.003, 12.671], [5.902, 1.587, 10.378], [0.179, 8.973, 6.114], [4.008, 6.889, 5.277], [3.392, 2.081, 8.566], [5.607, 4.732, 5.648], [0.637, 4.022, 13.488], [7.649, 8.38, 6.453], [3.836, 6.4, 8.421], [9.908, 4.815, 6.142], [5.872, 1.86, 5.998], [10.263, 1.297, 10.644], [5.21, 6.528, 7.57], [1.332, 8.291, 10.222], [1.828, 1.539, 12.815], [7.77, 8.082, 8.063], [6.788, 6.596, 11.654], [9.939, 6.814, 9.36], [9.162, 8.438, 5.815], [3.307, 0.58, 7.943], [8.348, 6.849, 8.927], [0.453, 0.977, 12.078], [1.689, 3.153, 12.657], [0.934, 4.253, 6.037], [3.804, 5.08, 12.655], [4.21, 3.451, 8.829], [7.286, 0.926, 9.785], [5.94, 5.299, 11.242], [0.956, 9.471, 9.091], [5.846, 9.433, 11.378], [0.987, 2.714, 5.415], [4.248, 3.491, 10.473], [1.383, 4.032, 7.566], [1.86, 5.415, 5.404], [4.829, 0.07, 7.691], [0.69, 2.544, 10.081], [8.646, 1.545, 10.474], [2.594, 0.757, 6.488], [7.766, 3.491, 6.484], [10.372, 5.37, 17.78], [0.278, 0.039, 5.608], [2.464, 6.873, 5.874], [4.404, 9.599, 10.721], [0.528, 1.597, 7.797], [0.351, 6.954, 10.693], [1.073, 1.298, 6.267], [1.414, 5.488, 13.75], [4.453, 1.816, 17.709], [9.266, 5.58, 19.564], [2.51, 8.771, 23.302], [1.04, 8.774, 21.908], [5.188, 1.34, 15.123], [9.01, 8.782, 21.701], [2.512, 1.769, 23.301], [8.404, 9.294, 19.56], [1.434, 9.247, 17.354], [6.887, 8.723, 18.119], [1.364, 0.022, 23.722], [2.377, 3.604, 19.649], [2.511, 5.267, 23.299], [10.428, 3.52, 22.186], [4.869, 3.442, 20.096], [7.765, 5.272, 23.286], [3.809, 7.019, 23.672], [5.174, 7.021, 22.196], [3.798, 1.824, 19.553], [3.808, 0.02, 23.677], [7.569, 4.601, 18.772], [6.475, 6.667, 16.576], [6.485, 9.251, 15.097], [9.011, 1.771, 21.704], [10.038, 0.011, 15.839], [1.043, 5.269, 21.903], [5.172, 0.021, 22.198], [3.413, 5.395, 19.712], [9.709, 2.546, 17.334], [5.033, 0.135, 20.06], [2.572, 10.117, 19.602], [3.757, 8.775, 21.716], [7.878, 7.063, 19.683], [2.096, 4.458, 17.035], [9.71, 8.635, 18.181], [7.91, 0.671, 19.109], [6.286, 8.772, 21.902], [5.175, 3.52, 22.196], [0.772, 5.706, 15.953], [10.036, 3.661, 19.91], [6.288, 1.769, 21.909], [0.009, 7.076, 20.129], [10.43, 7.021, 22.184], [4.145, 8.891, 19.502], [9.061, 7.024, 23.654], [6.618, 0.019, 23.721], [7.763, 8.772, 23.288], [9.014, 5.273, 21.701], [6.394, 6.299, 18.517], [1.364, 3.521, 23.722], [9.06, 0.024, 23.664], [3.76, 1.768, 21.715], [1.655, 1.784, 17.586], [0.62, 1.604, 15.955], [2.558, 7.247, 19.457], [7.766, 1.77, 23.292], [10.426, 0.024, 22.189], [3.808, 3.516, 23.672], [2.862, 8.366, 16.152], [0.853, 3.466, 18.344], [6.288, 5.272, 21.902], [6.619, 3.524, 23.717], [1.367, 7.018, 23.717], [5.068, 6.962, 20.034], [9.059, 3.523, 23.657], [1.037, 8.804, 19.35], [3.76, 5.267, 21.715], [8.05, 2.493, 18.387], [1.042, 1.772, 21.907], [6.62, 7.023, 23.715], [10.262, 10.167, 20.099], [4.532, 5.368, 18.076], [9.57, 5.837, 14.89], [5.186, 10.225, 14.587], [9.278, 5.997, 13.223], [2.442, 6.096, 12.439], [3.2, 8.342, 10.778], [3.737, 4.963, 16.548], [3.679, 9.424, 14.688], [0.827, 7.708, 15.657], [8.737, 8.17, 15.803], [9.813, 4.392, 12.62], [10.209, 8.9, 16.467], [6.821, 2.454, 16.905], [7.594, 6.229, 12.984], [4.182, 8.597, 17.548], [7.129, 8.282, 16.416], [3.207, 1.136, 12.021], [2.835, 7.759, 12.393], [0.436, 3.515, 15.009], [4.679, 3.734, 15.838], [1.782, 1.143, 14.356], [4.899, 1.544, 11.847], [2.997, 6.396, 15.807]]}, "structure_after_r2SCAN": {"cell_angstrom": [10.5, 10.5, 29.0], "elements": "O O Si O Si O Si O O O O Si O Si O O Si O O O O O O Si O O O O Si O O O Si Si Si O O Si O O Si O Si O O Si Si O O Si O Si Si O Si Si O O O O O O O O O O O Si O O Si Si O O Hf Hf O O O Hf Hf O O O O Hf Hf O Hf O Hf Hf O O O O O O O Hf Hf O O O O O O O O O Hf Hf O O O Hf Hf O O Hf O Hf O O O O Hf O Hf Hf O Hf Hf O O O O O Hf O Hf O O O O O Ge Ge Ge Al Al O O O O Ge O O O Ge O O O O O Ge O", "tags": "00001100111011010101000000110000100001011011001110101111010001100100101011122122111212212221211121221111211112211212122221222111222112221212122111111111111111111111111", "positions_angstrom": [[2.664, 7.051, 7.494], [5.564, 3.476, 7.966], [6.219, 0.589, 6.995], [2.446, 10.055, 8.905], [4.884, 4.379, 11.731], [7.094, 9.959, 10.378], [6.163, 3.412, 6.465], [1.375, 8.033, 5.461], [5.808, 0.282, 12.603], [7.688, 6.951, 10.338], [10.033, 7.23, 11.983], [8.824, 4.387, 7.283], [6.072, 8.097, 12.014], [5.552, 2.992, 16.131], [7.292, 1.156, 8.108], [1.478, 5.812, 10.917], [5.41, 6.345, 5.972], [3.905, 7.152, 9.802], [6.736, 7.254, 5.662], [10.432, 10.435, 9.835], [0.376, 8.959, 7.713], [8.032, 5.595, 7.963], [9.531, 3.603, 8.523], [0.558, 3.048, 8.545], [3.46, 4.846, 8.544], [6.916, 9.828, 6.261], [5.518, 3.152, 12.58], [5.948, 1.695, 10.284], [0.179, 8.973, 6.114], [4.008, 6.889, 5.277], [3.392, 2.081, 8.566], [5.607, 4.732, 5.648], [0.658, 4.08, 13.542], [7.649, 8.38, 6.453], [3.836, 6.4, 8.421], [9.908, 4.815, 6.142], [5.872, 1.86, 5.998], [10.311, 1.321, 10.684], [5.21, 6.528, 7.57], [1.339, 8.297, 10.189], [1.908, 1.66, 12.829], [7.77, 8.082, 8.063], [6.791, 6.702, 11.632], [9.969, 6.789, 9.294], [9.162, 8.438, 5.815], [3.307, 0.58, 7.943], [8.369, 6.854, 8.919], [0.551, 1.02, 12.092], [1.694, 3.26, 12.627], [0.934, 4.253, 6.037], [3.809, 5.125, 12.632], [4.21, 3.451, 8.829], [7.327, 0.978, 9.778], [5.878, 5.474, 11.147], [0.951, 9.485, 9.094], [5.874, 9.557, 11.39], [0.987, 2.714, 5.415], [4.271, 3.535, 10.466], [1.383, 4.032, 7.566], [1.86, 5.415, 5.404], [4.829, 0.07, 7.691], [0.72, 2.562, 10.071], [8.693, 1.576, 10.476], [2.594, 0.757, 6.488], [7.766, 3.491, 6.484], [10.591, 6.081, 17.524], [0.278, 0.039, 5.608], [2.464, 6.873, 5.874], [4.421, 9.666, 10.738], [0.528, 1.597, 7.797], [0.373, 6.962, 10.634], [1.073, 1.298, 6.267], [1.452, 5.575, 13.727], [4.758, 2.569, 17.464], [9.436, 6.383, 19.236], [2.673, 9.673, 22.932], [1.202, 9.676, 21.539], [5.38, 1.779, 14.983], [9.173, 9.684, 21.331], [2.675, 2.671, 22.932], [8.539, 10.028, 19.248], [1.555, 10.29, 16.879], [7.107, 9.803, 17.763], [1.527, 0.924, 23.353], [2.526, 4.489, 19.353], [2.674, 6.169, 22.93], [10.59, 4.422, 21.816], [5.082, 4.486, 19.69], [7.927, 6.174, 22.916], [3.972, 7.922, 23.302], [5.337, 7.923, 21.826], [3.821, 2.656, 19.154], [3.971, 0.922, 23.307], [7.856, 5.027, 18.658], [6.573, 7.174, 16.779], [6.496, 9.45, 14.926], [9.174, 2.673, 21.334], [9.915, 0.628, 15.525], [1.206, 6.172, 21.533], [5.335, 0.923, 21.829], [3.401, 6.307, 19.408], [10.036, 2.873, 17.372], [5.15, 1.0, 19.704], [2.757, 10.939, 19.221], [3.919, 9.677, 21.346], [7.869, 7.666, 19.202], [2.18, 4.972, 16.528], [9.884, 9.412, 17.832], [7.955, 1.384, 19.076], [6.449, 9.674, 21.533], [5.338, 4.422, 21.826], [0.931, 6.403, 15.728], [10.325, 4.547, 19.665], [6.451, 2.671, 21.54], [0.075, 7.976, 19.762], [10.592, 7.923, 21.815], [4.354, 9.756, 19.113], [9.224, 7.926, 23.284], [6.781, 0.921, 23.351], [7.926, 9.674, 22.918], [9.177, 6.175, 21.331], [6.369, 6.41, 18.57], [1.527, 4.423, 23.353], [9.222, 0.926, 23.294], [3.923, 2.67, 21.346], [2.074, 2.478, 17.705], [0.941, 1.765, 16.093], [2.63, 8.164, 18.996], [7.929, 2.672, 22.922], [10.589, 0.926, 21.819], [3.971, 4.419, 23.302], [2.934, 9.078, 15.84], [1.019, 4.154, 18.077], [6.451, 6.174, 21.532], [6.782, 4.427, 23.347], [1.529, 7.92, 23.347], [5.134, 7.748, 19.678], [9.222, 4.425, 23.287], [1.187, 9.707, 18.963], [3.923, 6.169, 21.346], [8.242, 3.054, 18.162], [1.205, 2.674, 21.537], [6.783, 7.925, 23.346], [10.408, 11.025, 19.709], [4.429, 6.094, 17.736], [9.683, 6.174, 14.797], [5.351, 10.633, 14.529], [9.283, 6.077, 13.157], [2.455, 6.139, 12.391], [3.234, 8.403, 10.765], [3.829, 5.56, 16.187], [3.828, 9.881, 14.296], [0.889, 8.4, 15.467], [8.745, 8.529, 15.615], [9.836, 4.47, 12.663], [10.106, 9.506, 16.081], [7.119, 3.091, 16.552], [7.586, 6.228, 12.931], [4.305, 9.495, 17.128], [7.198, 8.745, 16.396], [3.28, 1.315, 11.977], [2.831, 7.805, 12.35], [0.462, 3.48, 14.982], [4.902, 4.354, 15.534], [1.965, 1.285, 14.374], [4.965, 1.711, 11.765], [3.066, 7.067, 15.514]]}, "run_times": ["melt and quench of 2 cells with the learned potential PET-MAD, 64 runs (167 atoms): 1,915 to 5,042 s each on 4 vCPUs (AMD EPYC, Intel Xeon).", "r²SCAN relaxation, 128 runs (167 atoms): 102 to 1,306 s each on 16 vCPUs (AMD EPYC, Intel Xeon).", "HSE06 single point, 4 runs (167 atoms): 376 to 426 s each on 16 vCPUs (AMD EPYC)."]}